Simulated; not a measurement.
{"series": "Ni in place of Al at the grain boundaries of NiAl (CsCl type)", "what_changes": "the boundary", "about": "These values are gathered from the members' own records, and the series may have further members that aren't given here. A pair of members is compared in the methods that have both. The methods disagree on it if two put it in opposite orders, each by more than any stated margin, and it's otherwise too close to tell if one is within that margin. Signs are counted likewise. A percentage is null where the mean size is within the margin. Agreement between methods doesn't show that they're right.", "quantities": [{"quantity": "segregation energy, in eV: the guest's lowest form at the boundary less its lowest in the bulk, so negative where it's bound", "methods_and_checks": ["r²SCAN relaxations, from a learned potential's search, with the other methods as single points on those structures, scaled to their own lattices. They're at 0 K, with one guest in a small periodic cell. A guest is kept to its named sort of site, in the bulk too, though it may prefer another. In our tests on 6 cases in conducting compounds, twice the area moved the lowest segregation energy by 0.03 eV on average (3% of the mean size, and at most 0.05 eV), and the change in the work of separation by 0.02 eV on average (2% of the mean size, and at most 0.03 eV). Harder searches on other potentials found a form over 0.05 eV lower, in the bulk or at the boundary, in 1 of 20 random cases, and on the faces in 1 of 20. The wider cells were of NiAl, RuAl and TiN, the searches were in those, ZrN and TaN, and neither had a silicide or an antisite. Too few measurements could be compared to pass or fail our segregation energies in conducting compounds. Against the only one, a loosely measured free energy in NiAl, r²SCAN bound the guest too strongly, by 438% of the measured size."], "members": [{"member": "Σ3 (112)[1-10] symmetric tilt boundary", "r²SCAN": -0.44, "PBEsol": -0.43, "RPBE": -0.4}, {"member": "Σ3 (111)[1-10] symmetric tilt boundary", "r²SCAN": -0.08, "PBEsol": -0.06, "RPBE": -0.04}, {"member": "Σ7 (321)[-111] symmetric tilt boundary", "r²SCAN": -0.52, "PBEsol": -0.5, "RPBE": -0.46}, {"member": "Σ5 (210)[001] symmetric tilt boundary", "r²SCAN": -0.33, "PBEsol": -0.27, "RPBE": -0.31}, {"member": "Σ9 (221)[1-10] symmetric tilt boundary", "r²SCAN": -0.28, "PBEsol": -0.26, "RPBE": -0.25}, {"member": "Σ5 (310)[001] symmetric tilt boundary", "r²SCAN": -0.61, "PBEsol": -0.6, "RPBE": -0.56}], "agreement": {"margin": 0.05, "all methods": {"on_each_member's_sign": {"agree": 5, "disagree": 0, "too_close_to_tell": 1}, "on_each_pair's_order": {"agree": 14, "disagree": 0, "too_close_to_tell": 1}}, "PBEsol against r²SCAN": {"on_each_member's_sign": {"agree": 6, "disagree": 0}, "on_each_pair's_order": {"agree": 14, "disagree": 0, "too_close_to_tell": 1}, "mean_difference": 0.0233, "mean_absolute_difference_as_percent_of_the_mean_size": 6.2, "mean_absolute_difference_in_changes_between_members_as_percent_of_their_mean_size": 8.0}, "RPBE against r²SCAN": {"on_each_member's_sign": {"agree": 5, "disagree": 0, "too_close_to_tell": 1}, "on_each_pair's_order": {"agree": 14, "disagree": 0, "too_close_to_tell": 1}, "mean_difference": 0.04, "mean_absolute_difference_as_percent_of_the_mean_size": 10.6, "mean_absolute_difference_in_changes_between_members_as_percent_of_their_mean_size": 7.5}}}, {"quantity": "change in the ideal work of separation, in eV for each guest, when the boundary is parted into two free faces, with the guest in its lowest form on or just under either face", "methods_and_checks": ["r²SCAN relaxations, from a learned potential's search, with the other methods as single points on those structures, scaled to their own lattices. They're at 0 K, with one guest in a small periodic cell. A guest is kept to its named sort of site, in the bulk too, though it may prefer another. In our tests on 6 cases in conducting compounds, twice the area moved the lowest segregation energy by 0.03 eV on average (3% of the mean size, and at most 0.05 eV), and the change in the work of separation by 0.02 eV on average (2% of the mean size, and at most 0.03 eV). Harder searches on other potentials found a form over 0.05 eV lower, in the bulk or at the boundary, in 1 of 20 random cases, and on the faces in 1 of 20. The wider cells were of NiAl, RuAl and TiN, the searches were in those, ZrN and TaN, and neither had a silicide or an antisite. Too few measurements could be compared to pass or fail our changes to cohesion in conducting compounds. r²SCAN had the right sign for 0 of 2 guests that mechanical tests find to strengthen NiAl's boundaries, or for 2 of 2 with the guest left where the cut finds it. No other compound was checked."], "members": [{"member": "Σ3 (112)[1-10] symmetric tilt boundary", "r²SCAN": 0.38, "PBEsol": 0.38, "RPBE": 0.34}, {"member": "Σ3 (111)[1-10] symmetric tilt boundary", "note": "So its faces are metastable, and the value of a guest that disturbs them is unsure by up to about 0.7 eV.", "r²SCAN": -0.16, "PBEsol": -0.15, "RPBE": -0.19}, {"member": "Σ7 (321)[-111] symmetric tilt boundary", "r²SCAN": 0.58, "PBEsol": 0.56, "RPBE": 0.53}, {"member": "Σ5 (210)[001] symmetric tilt boundary", "note": "In r²SCAN, on the faces, the cell without the guest is magnetic, which may be an artefact.", "r²SCAN": 0.17, "PBEsol": 0.11, "RPBE": 0.17}, {"member": "Σ9 (221)[1-10] symmetric tilt boundary", "r²SCAN": 0.02, "PBEsol": 0.03, "RPBE": 0.0}, {"member": "Σ5 (310)[001] symmetric tilt boundary", "note": "In r²SCAN, on the faces, the cell without the guest is magnetic, which may be an artefact.", "r²SCAN": 0.52, "PBEsol": 0.51, "RPBE": 0.47}], "agreement": {"margin": 0.05, "all methods": {"on_each_member's_sign": {"agree": 5, "disagree": 0, "too_close_to_tell": 1}, "on_each_pair's_order": {"agree": 14, "disagree": 0, "too_close_to_tell": 1}}, "PBEsol against r²SCAN": {"on_each_member's_sign": {"agree": 5, "disagree": 0, "too_close_to_tell": 1}, "on_each_pair's_order": {"agree": 14, "disagree": 0, "too_close_to_tell": 1}, "mean_difference": -0.0117, "mean_absolute_difference_as_percent_of_the_mean_size": 6.0, "mean_absolute_difference_in_changes_between_members_as_percent_of_their_mean_size": 8.3}, "RPBE against r²SCAN": {"on_each_member's_sign": {"agree": 5, "disagree": 0, "too_close_to_tell": 1}, "on_each_pair's_order": {"agree": 15, "disagree": 0}, "mean_difference": -0.0317, "mean_absolute_difference_as_percent_of_the_mean_size": 10.4, "mean_absolute_difference_in_changes_between_members_as_percent_of_their_mean_size": 6.5}}}]}